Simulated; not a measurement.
{"material": "amorphous SiO₂/largely crystalline HfO₂ with an oxide layer of 50% Hg and 50% Lu", "family": "dipole layers between amorphous silica and largely crystalline hafnia", "design": {"dopant": "Lu", "codopant": "Hg", "share": 50}, "added_cations_1e14_per_cm2": {"Hg": 3.63, "Lu": 3.63}, "method": "Learned potentials made this structure. NEP89 quenched the two films, and PET-MAD relaxed them, and then, with every mass set to 25 u, melted the middle of the stack at 5000 K, held it at 3200 K for 4.5 ps, cooled it to 1400 K in 9 ps and then to 100 K, and relaxed it. r²SCAN at 500 eV (PAW, Γ point, dipole correction) then relaxed it for up to 12 steps, towards 0.12 eV/Å. Atoms tagged 0 stayed where the potentials put them, and those tagged 2 moved as one body. The undoped stacks' and crystalline oxides' values were calculated beforehand in the DFT code, with the same PAW files. A threshold shift is the vacuum step of a blank, which is the same stack with a layer of HfO₂, less this stack's.", "check_against_measurements": "This method missed its check: for six elements, differences between mean shifts were 0.32 V off, where 0.25 was allowed and predicting no change gives 0.44. That supports a large change's direction, and not its size. The other quantities are unchecked. No measured shift was compared for Hg. No measured shift was compared for Lu.", "limits": "There is no silicon channel, gate metal or fixed charge, and the layer was put at the interface by hand. The potentials have no explicit long-range electrostatics. PET-MAD's energies favour large dipoles more than r²SCAN's do, so it probably exaggerates differences between layers. The slab's free faces can set its gap. The melt's height is fixed by an assumed volume for each oxide, which the added thickness mostly repeats.", "note": "This is one small glass. Its step scatters from glass to glass by 0.6 to 1.2 V, depending on the layer, so only the mean of many is a prediction. A state's shares are as the DFT code divides it among the atoms, and another division would give other shares.", "zero_of_the_shifts": "The blank only adds HfO₂ to HfO₂, which should shift nothing, yet its vacuum step lies 0.26 ± 0.05 V from that of the stack with no layer, for an unknown cause. So the zero of these shifts is unsure by about that much, and those from the blank were mostly more negative than the measured ones.", "r2SCAN": {"vacuum_step_hafnia_less_silica_eV": -1.082, "slab_gap_eV": 2.664, "highest_filled_state_shares": {"O": 0.87, "Si": 0.0, "Hf": 0.03, "Hg": 0.03, "Lu": 0.07}, "lowest_empty_state_shares": {"O": 0.53, "Si": 0.05, "Hf": 0.0, "Hg": 0.4, "Lu": 0.01}, "threshold_shift_V": -0.477, "largest_force_left_eV_per_angstrom": 0.099, "dopants": {"Hg": {"effective_coordination_number": 2.29, "oxygen_bond_angstrom": 2.061, "share_of_its_oxygens_on_Si": 0.71, "share_of_its_oxygens_on_Hf": 0.29}, "Lu": {"effective_coordination_number": 4.87, "oxygen_bond_angstrom": 2.168, "share_of_its_oxygens_on_Si": 0.35, "share_of_its_oxygens_on_Hf": 0.59}}, "Si_O_Si_bridges": 41, "oxygens_on_one_Si": 14, "O_O_bonds": 0}, "structure_from_the_learned_potentials": {"cell_angstrom": [10.5, 10.5, 29.0], "elements": "O O Si O O O O Si Si O O Si O O O Si O O Si Si Si O O Si O O O Si O O Si Si O O O O O Si Si O O O Si Si O O Si O O Si O O O O O O O O O Si O Si Si O O O O Si Si O O Si O Hf O Hf O Hf Hf O O Hf Hf O O O O Hf O O O O O O O Hf O Hf O Hf O Hf O O Hf O O Hf O O O Hf O Hf O O O O O Hf O O O Hf O O O O Hf Hf O Hf Hf Hf O O O Hf O O O O O Hf O O Hg Hg O O O Lu O Hg O O Lu O O Lu Lu Hg", "tags": "011101000101001110010010000011001100010010101110111010100001101011110111112211121121222211222112111112122111222222221111121112121221121222211222111111111111111111", "positions_angstrom": [[2.293, 9.936, 7.263], [7.822, 0.475, 10.057], [4.97, 0.381, 13.614], [7.168, 7.844, 13.134], [10.026, 10.475, 7.468], [3.929, 5.738, 15.64], [7.614, 9.796, 6.159], [3.198, 8.731, 6.668], [0.568, 2.601, 8.736], [3.781, 2.817, 10.408], [9.346, 1.275, 5.371], [3.839, 1.341, 11.116], [1.461, 1.271, 8.744], [9.196, 4.045, 5.503], [6.461, 1.004, 13.808], [6.559, 6.329, 9.926], [4.202, 1.505, 12.684], [6.15, 9.936, 8.315], [1.002, 10.329, 8.162], [2.538, 5.06, 16.12], [3.392, 6.002, 7.545], [3.493, 7.612, 7.821], [1.295, 5.429, 15.142], [0.441, 7.893, 5.868], [5.853, 1.203, 6.353], [0.282, 7.858, 7.51], [1.754, 5.787, 7.611], [6.083, 5.442, 6.81], [6.259, 4.861, 10.547], [5.041, 0.448, 10.478], [0.398, 6.431, 8.32], [9.341, 2.633, 6.292], [9.38, 5.626, 12.257], [7.794, 3.345, 14.018], [2.081, 8.043, 5.596], [0.166, 2.857, 7.194], [4.703, 9.292, 6.187], [3.066, 4.096, 9.765], [6.062, 10.117, 6.698], [10.09, 9.16, 5.287], [4.709, 7.064, 13.526], [6.029, 2.026, 8.814], [5.707, 7.963, 12.545], [9.2, 10.286, 6.063], [1.055, 9.417, 9.517], [1.517, 3.749, 9.375], [1.234, 10.051, 11.016], [9.614, 5.577, 7.724], [10.302, 0.272, 11.325], [7.891, 1.721, 13.66], [9.784, 2.327, 9.756], [6.267, 6.156, 8.253], [5.678, 7.412, 10.933], [4.55, 5.86, 6.343], [5.755, 7.72, 16.007], [10.116, 6.56, 5.356], [7.469, 5.895, 6.037], [5.995, 3.833, 6.814], [8.076, 2.392, 7.271], [6.302, 0.569, 9.474], [2.369, 0.726, 11.043], [9.087, 5.544, 6.148], [9.106, 1.212, 10.777], [3.85, 4.76, 8.514], [9.819, 8.06, 11.791], [3.184, 8.187, 15.488], [8.127, 6.743, 10.085], [9.474, 6.715, 11.024], [6.465, 2.39, 7.296], [8.405, 1.838, 12.103], [0.248, 6.432, 9.922], [4.438, 7.222, 15.17], [10.244, 0.825, 17.981], [8.48, 0.33, 19.387], [4.721, 0.448, 21.704], [8.213, 1.71, 23.282], [2.664, 0.968, 17.898], [1.279, 5.222, 19.499], [3.299, 2.986, 18.405], [6.459, 2.861, 23.711], [6.492, 10.075, 19.849], [6.404, 8.594, 17.705], [9.959, 4.296, 22.18], [10.197, 9.596, 20.029], [4.72, 5.698, 21.698], [9.966, 0.42, 23.657], [1.21, 0.454, 21.699], [4.715, 6.958, 23.28], [9.916, 1.783, 20.139], [1.218, 3.172, 18.76], [9.969, 8.111, 23.709], [8.216, 8.426, 21.896], [4.718, 8.425, 21.891], [7.878, 7.432, 18.458], [4.606, 4.631, 18.091], [4.714, 1.71, 23.283], [9.921, 4.509, 20.043], [9.709, 10.499, 16.172], [5.346, 7.544, 19.032], [4.521, 5.955, 19.613], [3.055, 4.389, 20.073], [1.211, 1.711, 23.281], [10.453, 6.791, 18.976], [1.21, 3.178, 21.89], [1.212, 6.961, 23.276], [4.656, 9.774, 17.723], [8.051, 9.972, 17.488], [9.664, 2.982, 18.339], [6.47, 0.42, 23.654], [4.713, 3.172, 21.888], [2.962, 5.668, 23.642], [9.966, 9.548, 22.183], [8.209, 5.704, 21.699], [2.962, 4.291, 22.177], [8.21, 3.177, 21.892], [1.205, 5.701, 21.696], [6.512, 4.873, 19.967], [2.623, 6.875, 19.772], [7.849, 2.067, 18.624], [1.284, 8.34, 19.43], [8.369, 4.626, 17.991], [2.963, 8.108, 23.708], [3.045, 1.805, 20.143], [4.487, 0.349, 19.448], [1.444, 8.742, 17.553], [6.464, 5.668, 23.656], [5.102, 2.04, 18.561], [6.463, 8.11, 23.713], [2.97, 9.946, 16.427], [6.469, 9.544, 22.185], [8.221, 0.453, 21.701], [1.224, 1.054, 19.63], [8.381, 5.921, 19.503], [6.462, 4.295, 22.182], [0.573, 3.079, 13.449], [9.961, 2.862, 23.709], [2.963, 0.419, 23.65], [8.215, 6.958, 23.284], [2.962, 2.86, 23.708], [9.861, 8.672, 15.463], [1.872, 5.586, 17.545], [1.215, 8.428, 21.886], [9.96, 5.67, 23.652], [2.966, 9.544, 22.183], [1.876, 8.98, 12.053], [2.922, 5.207, 11.011], [1.673, 2.106, 15.082], [1.682, 4.213, 12.335], [9.988, 3.037, 16.395], [2.87, 3.472, 16.358], [2.721, 9.719, 20.033], [0.24, 7.001, 16.535], [4.141, 0.293, 14.988], [7.126, 4.293, 12.261], [1.204, 0.132, 15.612], [5.117, 9.483, 12.772], [6.475, 3.63, 18.218], [9.246, 6.148, 15.297], [8.912, 0.976, 14.642], [9.071, 7.595, 13.727], [9.741, 4.237, 14.73], [2.454, 7.207, 11.432]]}, "structure_after_r2SCAN": {"cell_angstrom": [10.5, 10.5, 29.0], "elements": "O O Si O O O O Si Si O O Si O O O Si O O Si Si Si O O Si O O O Si O O Si Si O O O O O Si Si O O O Si Si O O Si O O Si O O O O O O O O O Si O Si Si O O O O Si Si O O Si O Hf O Hf O Hf Hf O O Hf Hf O O O O Hf O O O O O O O Hf O Hf O Hf O Hf O O Hf O O Hf O O O Hf O Hf O O O O O Hf O O O Hf O O O O Hf Hf O Hf Hf Hf O O O Hf O O O O O Hf O O Hg Hg O O O Lu O Hg O O Lu O O Lu Lu Hg", "tags": "011101000101001110010010000011001100010010101110111010100001101011110111112211121121222211222112111112122111222222221111121112121221121222211222111111111111111111", "positions_angstrom": [[2.293, 9.936, 7.263], [7.779, 0.463, 10.062], [5.015, 0.294, 13.428], [7.171, 7.84, 12.937], [10.026, 10.475, 7.468], [4.054, 5.48, 15.203], [7.614, 9.796, 6.159], [3.198, 8.731, 6.668], [0.568, 2.601, 8.736], [3.76, 2.822, 10.376], [9.346, 1.275, 5.371], [3.789, 1.344, 11.059], [1.461, 1.271, 8.744], [9.196, 4.045, 5.503], [6.515, 0.866, 13.63], [6.584, 6.291, 9.884], [4.243, 1.489, 12.601], [6.15, 9.936, 8.315], [1.002, 10.329, 8.162], [2.658, 4.825, 15.704], [3.392, 6.002, 7.545], [3.493, 7.612, 7.821], [1.411, 5.234, 14.735], [0.441, 7.893, 5.868], [5.853, 1.203, 6.353], [0.282, 7.858, 7.51], [1.754, 5.787, 7.611], [6.083, 5.442, 6.81], [6.234, 4.852, 10.549], [4.94, 0.428, 10.373], [0.398, 6.431, 8.32], [9.341, 2.633, 6.292], [9.382, 5.486, 12.194], [7.721, 3.25, 14.0], [2.081, 8.043, 5.596], [0.166, 2.857, 7.194], [4.703, 9.292, 6.187], [3.052, 4.116, 9.758], [6.062, 10.117, 6.698], [10.09, 9.16, 5.287], [4.733, 6.975, 13.223], [6.029, 2.026, 8.814], [5.725, 7.94, 12.326], [9.2, 10.286, 6.063], [1.065, 9.411, 9.511], [1.51, 3.758, 9.356], [1.199, 10.047, 11.016], [9.614, 5.577, 7.724], [10.244, 0.235, 11.283], [7.9, 1.655, 13.541], [9.767, 2.317, 9.712], [6.267, 6.156, 8.253], [5.706, 7.436, 10.732], [4.55, 5.86, 6.343], [5.855, 7.475, 15.696], [10.116, 6.56, 5.356], [7.469, 5.895, 6.037], [5.995, 3.833, 6.814], [8.076, 2.392, 7.271], [6.268, 0.565, 9.467], [2.303, 0.756, 11.066], [9.087, 5.544, 6.148], [9.086, 1.211, 10.722], [3.85, 4.76, 8.514], [9.856, 7.942, 11.735], [3.246, 7.924, 15.243], [8.165, 6.634, 10.04], [9.499, 6.592, 10.981], [6.465, 2.39, 7.296], [8.408, 1.919, 12.011], [0.29, 6.358, 9.911], [4.521, 7.013, 14.876], [10.39, 0.653, 17.631], [8.638, 0.132, 19.023], [4.892, 0.212, 21.286], [8.384, 1.474, 22.865], [2.787, 0.773, 17.528], [1.448, 5.003, 19.097], [3.451, 2.775, 17.977], [6.63, 2.625, 23.294], [6.654, 9.843, 19.448], [6.558, 8.389, 17.376], [10.13, 4.06, 21.763], [10.341, 9.374, 19.637], [4.892, 5.462, 21.281], [10.137, 0.184, 23.24], [1.381, 0.218, 21.282], [4.886, 6.722, 22.863], [10.072, 1.584, 19.78], [1.382, 2.962, 18.382], [10.14, 7.875, 23.292], [8.388, 8.19, 21.479], [4.889, 8.189, 21.474], [8.066, 7.225, 18.049], [4.751, 4.424, 17.652], [4.885, 1.474, 22.866], [10.076, 4.299, 19.63], [9.844, 10.332, 15.867], [5.557, 7.314, 18.715], [4.694, 5.715, 19.201], [3.228, 4.164, 19.657], [1.382, 1.475, 22.864], [10.625, 6.572, 18.587], [1.381, 2.942, 21.473], [1.384, 6.725, 22.859], [4.781, 9.522, 17.391], [8.187, 9.774, 17.136], [9.816, 2.789, 17.982], [6.641, 0.184, 23.237], [4.884, 2.936, 21.471], [3.134, 5.432, 23.225], [10.137, 9.312, 21.766], [8.38, 5.468, 21.282], [3.133, 4.055, 21.76], [8.382, 2.941, 21.475], [1.376, 5.465, 21.279], [6.669, 4.624, 19.538], [2.797, 6.646, 19.352], [8.002, 1.861, 18.243], [1.441, 8.123, 19.098], [8.524, 4.42, 17.583], [3.134, 7.872, 23.291], [3.227, 1.605, 19.748], [4.654, 0.152, 19.068], [1.552, 8.575, 17.237], [6.635, 5.433, 23.238], [5.25, 1.815, 18.117], [6.634, 7.874, 23.296], [3.052, 9.725, 16.145], [6.64, 9.308, 21.768], [8.392, 0.217, 21.284], [1.392, 0.876, 19.26], [8.522, 5.698, 19.092], [6.633, 4.059, 21.765], [0.548, 2.893, 13.143], [10.132, 2.626, 23.292], [3.134, 0.183, 23.233], [8.386, 6.722, 22.867], [3.133, 2.624, 23.29], [9.98, 8.5, 15.213], [2.034, 5.365, 17.135], [1.387, 8.192, 21.469], [10.131, 5.434, 23.235], [3.138, 9.308, 21.766], [1.853, 8.995, 12.059], [2.947, 5.247, 10.98], [1.698, 1.888, 14.713], [1.695, 4.179, 12.237], [10.184, 2.883, 16.05], [2.975, 3.239, 15.934], [2.893, 9.501, 19.634], [0.419, 6.831, 16.233], [4.232, 0.125, 14.8], [7.011, 4.247, 12.283], [1.317, -0.086, 15.262], [5.102, 9.436, 12.535], [6.628, 3.411, 17.729], [9.327, 5.985, 15.143], [8.962, 0.871, 14.429], [9.031, 7.45, 13.622], [9.782, 4.119, 14.433], [2.442, 7.219, 11.454]]}, "run_times": ["melt and quench of 2 cells with the learned potential PET-MAD, 64 runs (162 atoms): 2,402 to 5,779 s each on 4 vCPUs (AMD EPYC, Intel Xeon).", "r²SCAN relaxation, 122 runs (162 atoms): 155 to 1,559 s each on 16 vCPUs (AMD EPYC, Intel Xeon).", "HSE06 single point, 3 runs (162 atoms): 502 to 911 s each on 16 vCPUs (AMD EPYC, Intel Xeon)."]}